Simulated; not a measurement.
{"formula": "C14H10O4N2", "space_group": "P-1", "property": "refractive index and optical absorption", "method": {"name": "r²SCAN+rVV10 by independent particles, moved to HSE06's gap, without excitons, local fields, phonons or spin–orbit coupling", "program": "dft", "known_error": "In our tests on three crystals of molecules or rare-gas atoms the refractive index was 6 to 9% too high, partly because their relaxed cells are denser than the measured ones."}, "notes": ["Local fields, which are strong in a molecule or a molecular ion, would lower the index most along its bonds, and can halve the birefringence, though they hardly changed a carbonate's.", "The onsets rest on HSE06's gap, which is too narrow in such crystals, and leave out excitons, which lower a real edge and so take back much of that error, or reverse it. In our two tests, that gap lay 0.3 and 0.4 eV above the measured edge of absorption.", "Coordinates of k are in the reciprocal axes of the conventional cell."], "caution": "The crystal's structure or ground state is in some doubt; see the notes after the results.", "structure": {"cell": {"a": 3.623, "b": 6.133, "c": 12.697, "alpha": 79, "beta": 88.36, "gamma": 86.21}, "sites": [["C", "2i", 0.0492, 0.4522, 0.2315], ["C", "2i", 0.0986, 0.5626, 0.1258], ["C", "2i", 0.1326, 0.5537, 0.3155], ["C", "2i", 0.238, 0.7751, 0.104], ["C", "2i", 0.2725, 0.7645, 0.2941], ["C", "2i", 0.3259, 0.8746, 0.1879], ["C", "2i", 0.3712, 0.8714, 0.3831], ["H", "2i", 0.061, 0.711, 0.7538], ["H", "2i", 0.0932, 0.4701, 0.3977], ["H", "2i", 0.2771, 0.8565, 0.0213], ["H", "2i", 0.3567, 0.8467, 0.5365], ["H", "2i", 0.4373, 0.0377, 0.1728], ["O", "2i", 0.2724, 0.7672, 0.479], ["O", "2i", 0.4643, 0.9548, 0.632], ["N", "2i", -0.0011, 0.5555, 0.9529]], "relaxed_in": "r²SCAN+rVV10", "starting_structure": "a measured one from the Crystallography Open Database"}, "values": {"refractive_index_at_long_wavelengths": 1.9, "electronic_permittivity": 3.72, "refractive_index_at_589_nm": 2.01, "refractive_index_at_589_nm_by_polarisation": {"at 30° from a": 1.52, "at 42° from b": 1.94, "at 24° from c": 2.56}, "birefringence_at_long_wavelengths": 0.816, "birefringence_at_589_nm": 1.037, "abbe_number": 9.6, "onset_of_direct_absorption_at_1_per_μm_eV": 3.27, "onset_above_band_gap_eV": 0.49, "onset_of_direct_absorption_at_10_per_μm_eV": 3.6, "direct_absorption_at_589_nm_per_μm": 0, "efficiency_of_an_ideal_solar_cell_0.5_μm_thick_by_direct_absorption_percent": 1.9}, "ground_state": {"method": "r²SCAN+rVV10", "program": "dft", "energy_above_hull_meV_per_atom": 247, "magnetic_order": "none"}, "notes_on_the_results": {"notes": ["Every transition is moved up by 1.21 eV, which makes the least direct gap 3.04 eV, as in HSE06. The band gap in HSE06 is 2.78 eV, and without phonons nothing is absorbed between the two.", "The transition across r²SCAN+rVV10's least direct gap, at the zone-boundary point k = (0.5, 0.5, 0.5), is forbidden or nearly so: its Kane energy 2|p|²/m is under 0.01 eV. The first transition at that point whose mean Kane energy is 1 eV or more lies 0.66 eV higher.", "Some polarisation reaches 1 per μm at 3.09 eV, and at 4.29 eV all of them do, a spread of 1.20 eV. The first polarisation lies at 50° from b and the last at 11° from a, 88° apart. In between, the strongest absorption falls back to 0.00 per μm, at 3.50 eV.", "Up to 10 eV, the mean ε₂, smoothed by 0.1 eV, has 5 peaks, of which the lowest in energy and the most prominent are 15 at 3.8 eV, 2.1 at 4.2 eV, 3.7 at 6.5 eV and 1.4 at 8.7 eV.", "The mean indices, the absorption, its onsets and the efficiency are from n and k averaged over the three principal polarisations, whose permittivities are the eigenvalues of the complex tensor. The electronic permittivity is the mean of those eigenvalues in the static limit, and so needn't be the mean index squared.", "Sunlight (AM1.5G) offers 3.3 mA/cm² above the band gap of 2.78 eV, of which a film 500 nm thick on a mirror, with no reflection at its front, absorbs 0.9 by direct transitions. With only the radiative loss of a perfect absorber with that gap, a film's efficiency would be 1.9%.", "At photon energies where a polarisation has a negative ε₁ and an ε₂ under 0.05, it reflects light and hardly absorbs it, so its k counts as zero in the absorption, the onsets and the efficiency.", "The remaining notes are on the crystal's structure and ground state.", "Its volume ends 7% smaller than in the measured structure from which it began. The calculation leaves out thermal and zero-point expansion.", "In our tests on crystals of molecules, so narrow a gap in r²SCAN+rVV10 was typically 25 to 40% narrower than HSE06's, which may itself be too narrow."]}, "run_times": {"this_property": ["HSE06 single point with band energies (30 atoms, 42 k-points, bands at 7 k-points): 33 s on 16 vCPUs (Intel Xeon).", "r²SCAN+rVV10 single point with independent-particle optics (30 atoms, 64 k-points, 120 bands, k·p interpolation between the k-points): 34 s on 16 vCPUs (Intel Xeon).", "r²SCAN+rVV10 single point with independent-particle optics (30 atoms, 64 k-points, 1 k-point for the optics, 39 empty bands): 19 s on 16 vCPUs (Intel Xeon).", "Together these used 23 vCPU-minutes."]}}